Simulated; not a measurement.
{"formula": "Ba2Zn3F10", "space_group": "C2/m", "property": "electric field gradients and quadrupole couplings", "method": {"name": "r²SCAN", "program": "dft", "known_error": "In our tests on 74 crystals, 83 quadrupole couplings of various elements lay typically 10% from the measured ones, and within 25% four times in five, though small ones can be far off."}, "notes": ["The gradients are for atoms at rest. Vzz is the tensor's principal value of largest size. A coupling is the size of eQVzz/h, for the isotope's tabulated quadrupole moment Q (Stone, IAEA, INDC(NDS)-0833, 2021). A site's number counts its element's sites in the structure's order.", "The remaining notes are on the crystal's structure and ground state.", "The gap of a halide in r²SCAN is typically 25 to 35% too narrow, by our tests."], "values": {"sites": {"Ba1": {"Vzz_1e21_V_per_m2": -8.11, "asymmetry": 0.12, "isotope": "137Ba", "quadrupole_coupling_size_MHz": 46.3, "highest_NQR_line_MHz": 23.2}, "Ba2": {"Vzz_1e21_V_per_m2": -3.24, "asymmetry": 0.32, "isotope": "137Ba", "quadrupole_coupling_size_MHz": 18.5, "highest_NQR_line_MHz": 9.4}, "Zn1": {"Vzz_1e21_V_per_m2": 0.91, "asymmetry": 0.42, "Vzz_axis": "at 51° to its shortest bond (to F)", "isotope": "67Zn", "quadrupole_coupling_size_MHz": 2.67, "highest_NQR_line_MHz": 0.777}, "Zn2": {"Vzz_1e21_V_per_m2": 3.11, "asymmetry": 0.78, "Vzz_axis": "at 87° to its shortest bond (to F)", "isotope": "67Zn", "quadrupole_coupling_size_MHz": 9.19, "highest_NQR_line_MHz": 2.52}, "Zn3": {"Vzz_1e21_V_per_m2": 2.41, "asymmetry": 0.13, "Vzz_axis": "at 88° to its shortest bond (to F)", "isotope": "67Zn", "quadrupole_coupling_size_MHz": 7.11, "highest_NQR_line_MHz": 2.13}, "F1": {"Vzz_1e21_V_per_m2": 6.48, "asymmetry": 0.11}, "F2": {"Vzz_1e21_V_per_m2": -4.76, "asymmetry": 0.35}, "F3": {"Vzz_1e21_V_per_m2": -5.16, "asymmetry": 0.29}, "F4": {"Vzz_1e21_V_per_m2": 5.42, "asymmetry": 0.27}, "F5": {"Vzz_1e21_V_per_m2": 7.28, "asymmetry": 0.2}, "F6": {"Vzz_1e21_V_per_m2": -7.81, "asymmetry": 0.61}, "F7": {"Vzz_1e21_V_per_m2": 5.42, "asymmetry": 0.62}, "F8": {"Vzz_1e21_V_per_m2": 5.48, "asymmetry": 0.17}}}, "structure": {"cell": {"a": 18.675, "b": 5.997, "c": 7.841, "beta": 111.48}, "sites": [["Ba", "4i", 0.1151, 0, 0.7206], ["Ba", "4i", 0.2197, 0, 0.314], ["Zn", "4g", 0, 0.2426, 0], ["Zn", "4i", 0.3238, 0, 0.9789], ["Zn", "4i", 0.4258, 0, 0.5468], ["F", "4e", 0.25, 0.25, 0], ["F", "4h", 0, 0.2754, 0.5], ["F", "4i", 0.0153, 0, 0.1868], ["F", "4i", 0.2628, 0, 0.7145], ["F", "4i", 0.3653, 0, 0.253], ["F", "4i", 0.4802, 0, 0.8188], ["F", "8j", 0.1123, 0.2365, 0.0314], ["F", "8j", 0.1495, 0.2597, 0.4751]], "relaxed_in": "r²SCAN", "starting_structure": "a calculated one from the Materials Project"}, "ground_state": {"method": "r²SCAN", "program": "dft", "energy_above_hull_meV_per_atom": 0, "magnetic_order": "none"}, "run_times": {"this_property": ["r²SCAN single point with electric field gradients (30 atoms, 120 k-points): 18 s on 16 vCPUs (AMD EPYC)."]}}